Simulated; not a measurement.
{"formula": "Ti6O", "space_group": "P-31m", "property": "Bader charges", "method": {"name": "r²SCAN, with Bader's analysis of the density", "program": "our DFT code", "known_error": "In our tests on over 100 crystals, our DFT code's and VASP's mean charges of an element differed by 0.01 e in the median, and by about 0.3 e at most, in perchlorates, where our DFT code's match a calculation with all the electrons."}, "notes": ["A Bader charge is not an oxidation state: in a salt it's usually smaller, and in an alloy it also counts how the atoms share the space.", "Our own script averages the atoms' charges, and gives any maximum of the density on a bond between two like atoms of a non-metal or metalloid to those atoms.", "Electrons between the atoms, as in an electride, count as an atom's unless the density has a maximum there.", "The remaining notes are on the crystal's structure and ground state.", "A real form can lie above another if it is made at high pressure or temperature. DFT can also misrank two forms, as r²SCAN puts rutile above anatase, and hcp Co above bcc."], "values": {"mean_charges_e": {"Ti": 0.25, "O": -1.5}, "mean_basin_volumes_Å3": {"Ti": 16.1, "O": 9.7}}, "structure": {"cell": {"a": 5.105, "c": 4.724}, "sites": [["Ti", "6k", 0.3306, 0, 0.2603], ["O", "1a", 0, 0, 0]], "relaxed_in": "r²SCAN", "starting_structure": "a calculated one from the Materials Project"}, "ground_state": {"method": "r²SCAN", "program": "our DFT code", "energy_above_hull_meV_per_atom": 12, "magnetic_order": "none"}, "notes_on_the_results": {"notes": ["The remaining notes are on the crystal's structure and ground state.", "The crystal lies 12 meV per atom above another structure of this formula, a measured one (COD 1529015) in space group P-31c."]}, "run_times": {"this_property": ["Our DFT code, r²SCAN single point with Bader charges (7 atoms, 1,100 k-points): 32 s on 4 vCPUs (AMD EPYC)."]}}